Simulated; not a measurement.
{"formula": "CaCuAuSi2", "space_group": "I-4m2", "property": "surface energy and work function", "of": {"face": "(0 0 1)", "terminations": ["Ca, with Si at 1.16 Å beneath it as cut", "Si, with CuAu at 1.36 Å beneath it as cut"]}, "method": {"name": "r²SCAN on a slab", "program": "dft", "known_error": "In our r²SCAN tests, work functions were 0.2 eV too low on average and up to 0.7 (37 faces of 16 crystals), and five elements' mean surface energies within 21% of measurement; compounds' are untested."}, "notes": ["The surface stress is rough: in our test on one face of a metal, it went from 0.8 to 1.9 N/m with the mesh and the thickness.", "The cut breaks 23.1 Ca–Si (3.16 Å), 11.6 Ca–Au (3.27 Å), 11.6 Ca–Cu (3.27 Å) and 5.8 Si–Si (2.33 Å) bonds per nm², for the two new faces together.", "The slab's two sides differ, so its energy and stress are their means, and any pair of numbers is in the order of the terminations.", "The slab is bare and stoichiometric. A learned potential (PET-OMat) chose its cut and starting positions, from which r²SCAN relaxed it, with its middle held. A reconstruction may have been missed, and no other thickness was tried.", "The values leave out spin–orbit coupling."], "values": {"mean_surface_energy_J_per_m2": 1.47, "work_function_eV": [2.62, 4.68], "mean_tensile_surface_stress_averaged_over_directions_N_per_m": -1.0, "outer_atoms_move_out_from_slab_middle_A": [{"Ca": -0.22}, {"Si": -0.42}]}, "structure": {"cell": {"a": 4.159, "c": 10.086}, "sites": [["Ca", "2a", 0, 0, 0], ["Cu", "2c", 0, 0.5, 0.25], ["Au", "2d", 0, 0.5, 0.75], ["Si", "4e", 0, 0, 0.3846]], "relaxed_in": "r²SCAN", "starting_structure": "a calculated one from the Open Quantum Materials Database", "slab": {"atoms": 30, "thickness_A": 15.1, "surface_cell": {"a": 4.16, "b": 8.32, "gamma": 90.0}}}, "ground_state": {"method": "r²SCAN", "program": "dft", "energy_above_hull_meV_per_atom": 1, "magnetic_order": "none"}, "notes_on_the_results": {"notes": ["Relaxing doubles the face's cell.", "Another cut of this face gives 1.52 J/m², as the mean of its two sides.", "Another cut of this face gives 1.55 J/m²."]}, "run_times": {"this_property": ["The learned potential PET-OMat, first guess at the structure, which DFT may not use (5 atoms): 8 s on 4 vCPUs (AMD EPYC).", "The learned potential PET-OMat, screening and relaxations of candidate slabs, 3 runs (at most 112 atoms): from 41 s (1 face) to 3.1 min (12 faces) on 16 vCPUs (AMD EPYC), summing to 4.8 min.", "r²SCAN relaxation in a fixed cell, 6 runs (cell with vacuum): from 56 s (30 atoms, 49 k-points, 5 steps) to 3.1 min (40 atoms, 35 k-points, 5 steps) on 16 vCPUs (Intel Xeon), summing to 9.3 min.", "r²SCAN single point, 9 runs: from 46 s (10 atoms, 1,183 k-points) to 2.7 min (10 atoms, 1,190 k-points) on 16 vCPUs (Intel Xeon), summing to 14 min.", "r²SCAN single point, 2 runs (5 atoms): 2.0 min (2,873 k-points) and 3.5 min (2,600 k-points) on 4 vCPUs (Intel Xeon).", "Together these used 7.7 vCPU-hours.", "These runs were for 6 cuts of its faces together."]}}